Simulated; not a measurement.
{"film": "amorphous In–Ga–Zn oxide (In:Ga:Zn = 1:3:6)", "defect": "an oxygen vacancy", "method": "Plane-wave PAW DFT in VASP 6.6.1, with the potentials In_d, Ga_d_GW, Zn, O and H, at 450 eV, in a periodic amorphous cell of about 72 metal atoms, made self-consistent at the one k-point (¼, ¼, ¼). Each run begins with a rough one in PBEsol, which in a charged cell gives a BRMIX warning, as it starts from neutral atoms. Every run is a single point at a structure that r²SCAN relaxed in our DFT code, in a cell that a learned potential had quenched. A defect's structure is a minimum from a search about one site. It needn't be the lowest there, nor its charge the stable one. The cell has one defect for about 100 O, and a uniform background cancels any charge. Its O are matched to the perfect film's by the least movement, which also names any vacant site, and a distance from the defect is from the nearest of that site and its H. r²SCAN and LAK are meta-GGAs, and HSE06 is a screened hybrid. A shift is a core electron's binding energy, as XPS sees it, less its element's mean in the perfect cell. An initial-state shift has no hole, and is that of the depth of r²SCAN's 1s level, for the metals too. A shift with the hole comes from the cost in total energy of taking an electron from one atom's O 1s, In 3d, Ga 2p or Zn 2p shell and out of the cell, while the valence electrons relax, without spin, and the atoms and the other core electrons are held. That cost less the 1s level's depth is set against its mean over eight O, or two atoms of that metal, drawn at random from the perfect cell, and the difference is added to the initial-state shift. A defect's cell is aligned with the perfect one on the levels of the half of the atoms that lie furthest from the defect. The atoms described are any hydroxyl's O, the nearest metal to any H on metal and, where electrons are trapped, the nearby metal or pair of metals whose spheres gain most s electrons in r²SCAN. Beside an H, those must also match the metals that hold the electrons in our DFT code. If that leaves no O or no metal, the most changed one is added, which is that within 4 Å whose 1s level the defect moves most, up or down. In, Ga and Zn count as bonded to O within 2.65, 2.35 and 2.5 Å, and to H within 2.45, 2.2 and 2.25, and H to O within 1.3.", "film's_making": "The film is modelled by 8 cubic, periodic and stoichiometric cells of 154 atoms, with no surface and no hydrogen of their own. A learned potential cooled each from a melt, at 10 K/ps from 1,900 to 700 K, at no pressure. r²SCAN relaxed the cells to zero pressure, though a cube keeps a shear stress of about 1 GPa, and aged them: it put a vacancy (neutral, and +2) or a proton at each O, or a hydride beside each metal atom, relaxed, undid that and relaxed again, and kept any form that was over 0.04 eV lower with no O–O or metal–metal bond. A wider search can still find lower ones. A sputtered or ALD film isn't made so, and its structure may differ.", "known_errors": "An initial-state shift can have the wrong sign beside a defect: in our first 450 or so defects, r²SCAN's hole added 0.4 to 1.0 eV at a hydroxyl, and took 0.3 to 1.0 eV from a metal with trapped electrons, 0.2 ± 0.1 from a hydride's metal and 0.1 ± 0.2 from an O beside a vacancy. Beside a charged defect that was alone, with no free carriers, the shifts would be roughly 0.2 eV higher for each positive charge and lower for each negative one, which can be 100% of them, and that isn't added. The few drawn atoms leave the zero of the shifts with a hole unsure by about 0.04 eV, or 8% of a shift of 0.5 eV. In five defects' cells, a cutoff of 600 eV or four k-points moved r²SCAN's shifts by at most 0.01 eV, or 2% of their mean size. Between gases, such shifts were within about 5% of those of PySCF with all electrons, though each metal had only two or three gases. No larger cell was tried, and no second code has repeated a film.", "lab_check": "Against hydroxyls' measured O 1s shifts in eight crystalline hydroxides and oxyhydroxides, r²SCAN's were 14% (0.16 eV) off on average, mostly too small, which passes our bar of 25%. LAK's and HSE06's were 12% off. In amorphous InGaZnO₄, ZnGa₂O₄ and ZnAl₂O₄, seven separations of O 1s from a metal's line, less the same in that metal's own oxide, were 92% (0.23 eV) off in r²SCAN, which misses that bar, though the sources themselves scatter by 0.1 to 0.3 eV. The shifts of metal–metal bonds in GaSe and InSe had the right sign and were 33% too small, but are too few for a test. No shift at a vacancy or a hydride was checked.", "series": "XPS shifts: oxygen vacancies in amorphous In–Ga–Zn oxide (In:Ga:Zn = 1:3:6)", "cell": {"name": "cell 4, site 70, from a later search", "atoms_with_no_defect": "In7 Ga21 Zn42 O84", "side_Å": 12.47, "film's_density_g/cm³": 5.44}, "charge": "+2", "metals_about_the_vacant_site_in_the_perfect_film": "GaZn2", "atoms_within_4_Å_of_the_defect_or_described_below,_by_their_numbers_in_this_cell,_xyz_in_Å": "the vacant site: 0.00 0.00 0.00; Zn 61: -0.14 1.75 -0.50; O 148: -1.01 1.06 1.18; Ga 22: -0.04 -0.05 2.40; O 78: -1.95 -1.46 -0.13; Zn 68: -0.60 -2.00 -1.32; O 152: 1.00 1.09 -2.05; Zn 39: -2.66 0.39 0.36; Ga 15: 2.20 -0.31 -1.68; O 139: 1.27 -1.90 -1.72; O 141: -0.60 -1.74 2.31; O 150: 3.05 0.26 -0.13; O 108: 1.56 0.97 2.60; O 87: 1.39 2.87 0.16; O 140: -1.25 -1.18 -3.05; Zn 30: -2.04 -2.71 1.42; O 84: -1.26 3.34 -0.94; Ga 10: 1.74 2.75 1.96; O 110: 2.67 -2.01 1.96; Zn 31: -1.47 2.63 2.48; Zn 53: 2.19 2.82 -1.80", "about_this_form": ["The film doesn't go back once this defect is undone, so its changes include a lasting rearrangement."], "atoms": [{"line": "O 1s of atom 148", "is": "the most changed O within 4 Å", "neighbours_(and_how_many_O_each_metal_has)": "Ga at 1.90 Å (4 O), Zn at 1.97 Å (4 O), Zn at 2.02 Å (4 O), Zn at 2.09 Å (4 O)", "from_the_defect_Å": 1.88, "in_the_perfect_film": "Ga at 1.90 Å (4 O), Zn at 1.99 Å (4 O), Zn at 2.02 Å (4 O), Zn at 2.10 Å (5 O)", "moved_from_there_Å": 1.22, "initial-state_shift_in_r²SCAN_eV": 1.2, "of_which_the_change_from_the_perfect_film_eV": 0.96, "shift_with_the_hole_eV": {"r²SCAN": 1.04, "LAK": 1.06, "HSE06": 1.1}}, {"line": "Ga 2p of atom 22", "is": "the most changed metal within 4 Å", "neighbours": "O at 1.79, 1.90, 1.91 and 1.94 Å; nearest metal Ga at 2.81 Å", "from_the_defect_Å": 2.4, "in_the_perfect_film": "O at 1.79, 1.82, 1.90 and 1.91 Å; nearest metal Zn at 3.13 Å", "moved_from_there_Å": 0.59, "initial-state_shift_in_r²SCAN_eV": 0.69, "of_which_the_change_from_the_perfect_film_eV": 0.84, "shift_with_the_hole_eV": {"r²SCAN": 0.68, "LAK": 0.68, "HSE06": 0.77}}], "other_atoms_within_4_Å": {"columns": "the atom (and its neighbours), its distance from the defect in Å, its initial-state shift in r²SCAN, and the change in that from the perfect film, in eV", "rows": ["Zn 61 (4 O) 1.82 0.80 0.20", "O 78 (Zn4, was GaZn3) 2.44 0.03 -0.03", "Zn 68 (4 O) 2.47 0.31 0.32", "O 152 (Ga2Zn2) 2.53 0.86 0.31", "Zn 39 (4 O) 2.71 0.88 0.29", "Ga 15 (4 O) 2.78 0.07 -0.07", "O 139 (InGaZn2) 2.86 0.56 0.10", "O 141 (GaZn2) 2.95 -0.16 0.45", "O 150 (Ga2Zn) 3.06 0.12 -0.04", "O 108 (Ga3) 3.18 0.61 0.01", "O 87 (GaZn3) 3.19 0.34 0.05", "O 140 (Zn4) 3.50 -0.12 -0.11", "Zn 30 (4 O) 3.68 0.37 0.48", "O 84 (Zn4) 3.69 0.31 -0.20", "Ga 10 (4 O) 3.80 0.14 -0.12", "O 110 (GaZn2) 3.88 -0.13 0.03", "Zn 31 (4 O) 3.90 -0.16 -0.13", "Zn 53 (4 O) 4.00 0.36 -0.01"]}, "initial-state_shifts_in_r²SCAN_of_the_cell's_83_O": {"mean_change_from_the_perfect_film_of_the_11_within_4_Å_eV": 0.14, "greatest_eV": {"here": 1.2, "at_the_same_sites_in_the_perfect_film": 0.88}, "number_over_+0.8_eV": {"here": 6, "at_the_same_sites_in_the_perfect_film": 1}}, "rough_addition_to_the_shifts_beside_the_defect_if_it_were_alone,_with_no_background_or_free_carriers,_as_a_point_charge_in_the_film's_calculated_static_permittivity_eV": 0.46, "mean_seconds_for_one_hole_on_16_vCPUs,_with_the_last_two_starting_from_r²SCAN's_orbitals": {"the start in PBEsol": 179, "r²SCAN": 263, "LAK": 316, "HSE06": 1986}, "run_times": ["r²SCAN ground state, with core levels and field gradients, in VASP, 2 runs (153 to 154 atoms): 477 to 496 s each on 16 vCPUs (Intel Xeon).", "single points with a core hole in r²SCAN, then LAK, then HSE06, in VASP, 2 runs (153 atoms): 2,138 to 3,351 s each on 16 vCPUs (AMD EPYC, Intel Xeon).", "LAK ground state, with core levels and field gradients, in VASP (153 atoms): 539 s on 16 vCPUs (AMD EPYC).", "HSE06 ground state, with core levels and field gradients, in VASP (153 atoms): 2,802 s on 16 vCPUs (AMD EPYC)."]}